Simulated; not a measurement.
{"film": "amorphous In–Ga–Zn oxide (In:Ga:Zn = 2:1:1)", "defect": "one added H", "method": "Plane-wave PAW DFT in VASP 6.6.1, with the potentials In_d, Ga_d_GW, Zn, O and H, at 450 eV, in a periodic amorphous cell of about 72 metal atoms, made self-consistent at the one k-point (¼, ¼, ¼). Each run begins with a rough one in PBEsol, which in a charged cell gives a BRMIX warning, as it starts from neutral atoms. Every run is a single point at a structure that r²SCAN relaxed in our DFT code, in a cell that a learned potential had quenched. A defect's structure is a minimum from a search about one site. It needn't be the lowest there, nor its charge the stable one. The cell has one defect for about 100 O, and a uniform background cancels any charge. Its O are matched to the perfect film's by the least movement, which also names any vacant site, and a distance from the defect is from the nearest of that site and its H. r²SCAN and LAK are meta-GGAs, and HSE06 is a screened hybrid. A quadrupole coupling, as NMR sees it, is C_Q = eQV_zz/h, where V_zz is the largest principal value in size of the electric field gradient at the nucleus, with the atoms at rest and no spin. η is that tensor's asymmetry, from 0 to 1, and near 1 the sign of C_Q means little. Q is 2.85783 for ²H, −25.58 for ¹⁷O, 772 for ¹¹⁵In, 107 for ⁷¹Ga and 122 for ⁶⁷Zn, in mb (Pyykkö, Mol. Phys. 116, 1328, 2018), the last good to 8%. The cores are frozen, so their polarisation is left out. The atoms described are any H, any hydroxyl's O, the nearest metal to any H on metal and, where electrons are trapped, the nearby metal or pair of metals whose spheres gain most s electrons in r²SCAN. Beside an H, those must also match the metals that hold the electrons in our DFT code. If that leaves no O or no metal, the most changed one is added, which is that within 4 Å whose 1s level the defect moves most, up or down. In, Ga and Zn count as bonded to O within 2.65, 2.35 and 2.5 Å, and to H within 2.45, 2.2 and 2.25, and H to O within 1.3.", "film's_making": "The film is modelled by 8 cubic, periodic and stoichiometric cells of 171 atoms, with no surface and no hydrogen of their own. A learned potential cooled each from a melt, at 10 K/ps from 1,900 to 700 K, at no pressure. r²SCAN relaxed the cells to zero pressure, though a cube keeps a shear stress of about 1 GPa, and aged them: it put a vacancy (neutral, and +2) or a proton at each O, or a hydride beside each metal atom, relaxed, undid that and relaxed again, and kept any form that was over 0.04 eV lower with no O–O or metal–metal bond. A wider search can still find lower ones. A sputtered or ALD film isn't made so, and its structure may differ.", "known_errors": "Against PySCF's r²SCAN with all electrons in 11 small molecules, the gradients at In, Ga and Zn were on average 10 to 12% too small with the usual potentials, and 2 to 4% with semicore ones, which free the next s and p shells. With either they were about 4% too small at O, and 3% too large at H. In four cells of amorphous InGaZnO₄, semicore potentials raised In's by 10%, Ga's by 9% and Zn's by 4%. No value here is corrected for that. In five defects' cells with the usual potentials, a cutoff of 600 eV or four k-points moved an element's in r²SCAN by under 1% on average. No larger cell was tried, and no second code has repeated a film.", "lab_check": "Against seven measured couplings of Zn, Ga and O in crystalline oxides and hydroxides, r²SCAN's median miss was 20%, which misses our bar of 15%, LAK's 20% and HSE06's 18%. r²SCAN's were 20 to 26% too small at three Ga, 43% at the one Zn, and up to 17% too large at three O. With semicore potentials, which we tried afterwards, its median miss was 18%. We found none at In or H, or in a film.", "series": "Quadrupole couplings: added H atoms in amorphous In–Ga–Zn oxide (In:Ga:Zn = 2:1:1)", "cell": {"name": "cell 7, site 90", "atoms_with_no_defect": "In36 Ga18 Zn18 O99", "side_Å": 13.11, "film's_density_g/cm³": 6.1}, "charge": "+1", "hydrogen_is": "a hydroxyl", "atoms_within_4_Å_of_the_defect_or_described_below,_by_their_numbers_in_this_cell,_xyz_in_Å": "H 171: 0.00 0.00 0.00; O 109: 0.03 0.91 0.32; In 20: 0.41 0.85 2.42; O 157: -1.37 -2.28 0.04; In 9: -1.83 1.59 -1.31; O 77: 1.11 -1.59 -1.96; O 72: -0.02 1.42 -2.38; O 141: 2.15 -1.74 0.53; In 7: 1.46 2.17 -1.12; O 90: -2.82 -0.01 -0.55; In 19: 0.55 -2.93 0.08; Ga 41: 2.71 -0.96 -1.03; Ga 40: -2.22 -1.59 -1.44; O 145: 2.93 0.77 -1.50; O 99: -1.69 -0.80 -3.03; O 122: 2.42 0.44 2.59; In 8: 0.33 -0.29 -3.59; O 147: 2.46 2.62 0.74; O 142: -0.66 -0.44 3.63; O 164: -1.81 3.32 0.02", "about_this_form": ["A wider search in r²SCAN has since found a lower form at this site and charge."], "nuclei": [{"nucleus": "²H of atom 171", "is": "a hydroxyl's H", "neighbours_(and_how_many_O_each_metal_has)": "nearest O at 0.968 and 2.67 Å; its O has In at 2.13 Å (4 O), In at 2.39 Å (6 O), In at 2.57 Å (6 O)", "C_Q_MHz": {"r²SCAN": 0.298, "LAK": 0.299, "HSE06": 0.299}, "η": {"r²SCAN": 0.06, "LAK": 0.06, "HSE06": 0.06}}, {"nucleus": "¹⁷O of atom 109", "is": "a hydroxyl's O", "neighbours_(and_how_many_O_each_metal_has)": "In at 2.13 Å (4 O), In at 2.39 Å (6 O), In at 2.57 Å (6 O); H at 0.968 Å", "from_the_defect_Å": 0.97, "in_the_perfect_film": "In at 2.04 Å (4 O), In at 2.16 Å (5 O), In at 2.17 Å (6 O)", "moved_from_there_Å": 0.24, "in_the_perfect_film_in_r²SCAN": {"C_Q_MHz": -4.88, "η": 0.95}, "C_Q_MHz": {"r²SCAN": -6.56, "LAK": -6.85, "HSE06": -6.53}, "η": {"r²SCAN": 0.8, "LAK": 0.7, "HSE06": 0.84}}, {"nucleus": "¹¹⁵In of atom 7", "is": "the most changed metal within 4 Å", "neighbours": "O at 2.07, 2.09, 2.12, 2.15, 2.33 and 2.39 Å; nearest metal In at 3.33 Å", "from_the_defect_Å": 2.85, "in_the_perfect_film": "O at 2.09, 2.13, 2.15, 2.15, 2.17 and 2.36 Å; nearest metal In at 3.11 Å", "moved_from_there_Å": 0.05, "in_the_perfect_film_in_r²SCAN": {"C_Q_MHz": 131, "η": 0.24}, "C_Q_MHz": {"r²SCAN": 292, "LAK": 292, "HSE06": 306}, "η": {"r²SCAN": 0.12, "LAK": 0.12, "HSE06": 0.12}}], "other_atoms_within_4_Å": {"columns": "the atom (and its neighbours), its distance from the defect in Å, C_Q in MHz in the perfect film in r²SCAN, the same here in r²SCAN, LAK and HSE06, and η here in r²SCAN", "rows": ["In 20 (4 O) 2.60 204 186 183 199 0.87", "O 157 (InGaZn) 2.67 6.09 5.65 5.20 5.91 0.31", "In 9 (6 O, was 5 O) 2.75 -169 308 304 324 0.96", "O 77 (In3Ga) 2.76 2.72 2.52 -2.33 2.70 0.97", "O 72 (In3Zn) 2.77 2.61 3.82 3.58 4.04 0.32", "O 141 (InGaZn) 2.82 4.63 4.45 4.04 4.71 0.13", "O 90 (InGa2) 2.87 6.50 6.41 5.98 6.63 0.26", "In 19 (5 O) 2.98 -234 -193 -192 -202 0.38", "Ga 41 (4 O) 3.05 -24.0 22.6 22.8 23.4 0.93", "Ga 40 (4 O) 3.08 18.5 20.4 20.6 21.1 0.74", "O 145 (In2Ga) 3.38 5.60 5.74 5.45 5.93 0.50", "O 99 (In2Ga) 3.56 -4.65 -4.43 -4.22 -4.61 0.80", "O 122 (In2GaZn) 3.58 5.00 4.88 4.59 5.07 0.45", "In 8 (6 O) 3.62 101 88 87 92 0.56", "O 147 (In2Ga) 3.67 4.59 4.29 3.95 4.56 0.81", "O 142 (In4) 3.71 3.67 3.42 3.20 3.61 0.44", "O 164 (In3Zn) 3.79 1.55 1.68 1.56 1.74 0.72"]}, "run_times": ["r²SCAN ground state, with core levels and field gradients, in VASP, 2 runs (171 to 172 atoms): 573 to 644 s each on 16 vCPUs (Intel Xeon).", "LAK ground state, with core levels and field gradients, in VASP (172 atoms): 1,135 s on 16 vCPUs (AMD EPYC).", "HSE06 ground state, with core levels and field gradients, in VASP (172 atoms): 5,550 s on 16 vCPUs (AMD EPYC)."]}